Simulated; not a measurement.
{"formula": "Sr5P8", "space_group": "C2/m", "property": "point defect", "of": {"defect": "Si on P's site", "site": ["P", "4i", 0.4481, 0, 0.3393]}, "method": {"name": "DD-RSH-CAM supercell at one k-point, with the atoms held where r²SCAN+rVV10 left them after a search in PBEsol, and corrected for its size", "program": "VASP 6.6.1, with our DFT code for the band gap and the permittivities, and pydefect 0.10.1 for the correction", "known_error": "Four deep acceptors' levels were 0.4 to 1.2 eV deeper than measured."}, "notes": ["Only the nearest neighbours are listed, so longer bonds may be left out.", "The remaining notes are on the crystal's structure and ground state.", "The gap in r²SCAN+rVV10 is typically 20 to 30% too narrow, by our tests."], "caution": "Some of these results are doubtful; see the notes after them.", "structure": {"cell": {"a": 7.219, "b": 12.406, "c": 7.826, "beta": 108.19}, "sites": [["Sr", "2a", 0, 0, 0], ["Sr", "4g", 0, 0.3234, 0], ["Sr", "4h", 0, 0.1651, 0.5], ["P", "4i", 0.2891, 0, 0.7391], ["P", "4i", 0.4481, 0, 0.3393], ["P", "8j", 0.2245, 0.3527, 0.7352]], "relaxed_in": "r²SCAN+rVV10", "starting_structure": "a calculated one, made by putting other elements into a structure from the Materials Project or the Crystallography Open Database and relaxing it with the learned potential PET-OMat"}, "values": {"host_band_gap_eV": 1.99, "stable_charges": null, "transition_levels": [{"charges": "+1/-1", "above_valence_band_eV": null, "below_conduction_band_eV": null}]}, "ground_state": {"method": "r²SCAN+rVV10", "program": "our DFT code", "energy_above_hull_meV_per_atom": 5, "magnetic_order": "none"}, "notes_on_the_results": {"notes": ["Charges from +1 to −1 were calculated, in a supercell of 52 atoms whose images lie 11.4 Å apart. There, at one mean-value k-point, away from Γ, VASP relaxed eleven defect structures with PBEsol, and then, with r²SCAN+rVV10, the best at each charge that the defect held. A relaxation stops, often at its first step in the second functional, once it is predicted to gain under 4 meV more in the first or 8 meV in the second, and that gain is counted. One that runs out of steps may have up to 50 meV left. The size correction (after Kumagai and Oba) uses a static permittivity of 14 to 23 by axis. Of three sites it is on the one that is lowest at a charge of −1, by 2.53 and 2.54 eV in PBEsol. Its other charges were started only there, and on another site its levels may differ.", "VASP then ran DD-RSH-CAM on two of the defect's structures and on the perfect cell, with the atoms held. Those are the states that were stable in r²SCAN or might become so, and the hybrid hasn't tested any other charge. The valence-band top is the perfect cell's highest level, moved by r²SCAN's step from its k-point to the true top, and the gap of 2.0 eV is DD-RSH-CAM's by our DFT code. DD-RSH-CAM's share of exact exchange falls from 100% at short range to 13% at long range, which is the inverse of the crystal's electronic permittivity, and is half way between at 0.4 Å.", "As the Fermi level rises through the gap, the defect's charge seems to go from +1 to −1. (+1/−1) isn't settled: at a charge of 0, the search for a trapped hole found only one that has at most a quarter of its orbital on any one atom, and whose depth this method can't give. Whatever that state's energy, the charges +1 and −1 cross 0.27 eV above the valence-band top and 1.71 eV below the conduction-band bottom, so the acceptor level is at least that deep. The charge of +1 may not be stable at all, since the state at a charge of 0 may lie lower.", "Counting from the valence-band top, the study from r²SCAN+rVV10's energies, in HSE06's gap of 1.9 eV, has (+1/−1) unsettled at 0.24 eV.", "At a charge of −1, it has 4 P at 2.25 to 2.38 Å, where P had 4 P at 2.17 to 2.39 Å. At a charge of +1, it has 3 P at 2.19 Å, where P had 4 P at 2.17 to 2.39 Å (of which 1 P is now 3.28 Å away), and lies 0.4 Å off the site."]}, "run_times": {"this_property": ["Our DFT code, r²SCAN DFPT permittivity and Born charges with their ground state (13 atoms, 84 k-points, further k-points of its own for the field's response): 5 s on one H100 GPU.", "Our DFT code, RPA@r²SCAN dielectric matrix at one q-point with its ground state (13 atoms, 3 k-points, 1,389 empty bands, 150 eV screening cutoff): 43 s on 16 vCPUs (Intel Xeon).", "Our DFT code, DD-RSH-CAM single point (13 atoms, 48 k-points): 1.8 min on 16 vCPUs (Intel Xeon).", "Our DFT code, DD-RSH-CAM's screened stand-in single point with band energies (13 atoms, 48 k-points, bands at 6 k-points): 2.9 min on 16 vCPUs (Intel Xeon).", "Our DFT code, r²SCAN single point, 2 runs (13 atoms): 5 s (30 k-points) and 23 s (120 k-points) on 4 vCPUs (AMD EPYC).", "Our DFT code, r²SCAN single point with band energies, 2 runs (13 atoms, 30 k-points): 6 s (bands at 46 k-points) and 10 s (bands at 78 k-points) on 16 vCPUs (AMD EPYC).", "Our DFT code, r²SCAN single point with band energies, 2 runs (13 atoms, 30 k-points): 13 s (bands at 10 k-points) and 14 s (bands at 30 k-points) on 4 vCPUs (AMD EPYC).", "Our DFT code, HSE06 single point with band energies (13 atoms, 48 k-points, bands at 6 k-points): 2.8 min on 16 vCPUs (AMD EPYC).", "Our DFT code, r²SCAN single point with band energies (13 atoms, 63 k-points, bands at 4 k-points): 12 s on 4 vCPUs (Intel Xeon).", "Our DFT code, r²SCAN DFPT Γ-point phonons, permittivity and Born charges with their ground state (13 atoms, 84 k-points, further k-points of its own for the field's response): 74 s on 16 vCPUs (AMD EPYC).", "pydefect, finite-size charge corrections, 22 runs: 2 to 3 s each on 4 vCPUs, summing to 46 s.", "Its runs, timed or not, include those on the perfect crystal, and the semilocal search for the defect's structures."]}}